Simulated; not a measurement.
{"formula": "MgTiO3", "space_group": "R3c", "property": "Raman spectrum", "method": {"name": "harmonic modes at Γ, from force constants, Born charges and Raman tensors by perturbation theory in r²SCAN, with Placzek's formula for a powder's areas at 532 nm and 300 K, off resonance", "program": "The DFT code, with our own scripts for the modes, their symmetries and their areas", "known_error": "In our tests on 40 insulators, half of 110 measured Raman lines were met within 1.4%, and nine in ten within 7%; the line of largest area was the one that is measured strongest in 8 of 10 crystals (whose spectra we took from memory), and no efficiency was set against a measured one."}, "notes": ["Strongest means of largest area. Widths aren't calculated, and a narrow line may stand taller.", "Only a few kinds of bond are examined in naming a mode's motion, so it may also stretch others.", "The remaining notes are on the crystal's structure and ground state.", "In a wide-gap oxide of Ti, V, Nb, Ta, Mo or W, the gap in r²SCAN is typically 0 to 15% below the measured edge of absorption, by our tests."], "caution": "The crystal's structure or ground state is in some doubt; see the notes after the results.", "values": {"lines_allowed_by_symmetry": 13, "strongest_line_cm-1": 600, "strongest_line_percent_of_area": 26, "strongest_line_efficiency_1e-9_per_cm_per_sr": 790, "total_efficiency_1e-9_per_cm_per_sr": 3100, "lines": [{"frequency_cm-1": 250, "symmetry": "E", "area_percent_of_strongest": 53, "kinetic_energy_and_motion": "O 68%, Ti 27%"}, {"frequency_cm-1": 286, "symmetry": "E", "area_percent_of_strongest": 23, "kinetic_energy_and_motion": "Ti 47%, O 31%, Mg 21%"}, {"frequency_cm-1": 301, "symmetry": "A1", "area_percent_of_strongest": 49, "kinetic_energy_and_motion": "O 61%, Ti 39%; stretches Ti–O"}, {"frequency_cm-1": 308, "symmetry": "A1", "area_percent_of_strongest": 24, "kinetic_energy_and_motion": "Mg 71%, Ti 16%"}, {"frequency_cm-1": 320, "symmetry": "E", "area_percent_of_strongest": 8, "kinetic_energy_and_motion": "O 75%"}, {"frequency_cm-1": 333, "symmetry": "E", "area_percent_of_strongest": 29, "kinetic_energy_and_motion": "Mg 43%, O 37%, Ti 20%"}, {"frequency_cm-1": 365, "symmetry": "E", "area_percent_of_strongest": 14, "kinetic_energy_and_motion": "Mg 50%, O 39%"}, {"frequency_cm-1": 409, "symmetry": "E", "area_percent_of_strongest": 11, "kinetic_energy_and_motion": "O 60%, Mg 38%"}, {"frequency_cm-1": 449, "symmetry": "A1", "area_percent_of_strongest": 6, "kinetic_energy_and_motion": "O 90%"}, {"frequency_cm-1": 461, "symmetry": "E", "area_percent_of_strongest": 25, "kinetic_energy_and_motion": "O 86%"}, {"frequency_cm-1": 590, "symmetry": "E", "area_percent_of_strongest": 42, "kinetic_energy_and_motion": "O 95%; stretches Ti–O"}, {"frequency_cm-1": 600, "symmetry": "A1", "area_percent_of_strongest": 100, "kinetic_energy_and_motion": "O 96%; stretches Ti–O"}, {"frequency_cm-1": 628, "symmetry": "E", "area_percent_of_strongest": 4, "kinetic_energy_and_motion": "O 69%, Ti 30%; stretches Ti–O"}], "optical_modes_by_where_symmetry_allows_them": {"Raman and infrared": "4A1 + 9E", "neither Raman nor infrared": "5A2"}, "mean_electronic_permittivity": 4.69}, "structure": {"cell": {"a": 5.069, "c": 13.74}, "sites": [["Mg", "6a", 0, 0, 0], ["Ti", "6a", 0, 0, 0.2141], ["O", "18b", 0.0426, 0.3465, 0.2735]], "relaxed_in": "r²SCAN", "starting_structure": "a calculated one from the Materials Cloud three-dimensional crystals database, as copied in the data set Massive Atomic Diversity"}, "ground_state": {"method": "r²SCAN", "program": "dft", "energy_above_hull_meV_per_atom": 21, "magnetic_order": "none"}, "notes_on_the_results": {"notes": ["In the vibration at 600 cm⁻¹, with the largest move of an atom taken as 0.1 Å, the first-order changes of length include −0.08 to +0.11 Å for Ti–O (1.85 to 2.14 Å long, and changing most at 1.85) and −0.04 to −0.03 Å for Mg–O (2.05 to 2.14 Å long, and changing most at 2.05).", "Polar modes are given at their transverse frequencies, with only the Raman area that is scattered within about 15 cm⁻¹ of those. Their longitudinal and oblique waves scatter at other frequencies, up to 834 cm⁻¹, and are left out of the lines, the total and the shares.", "A separate calculation of its harmonic spectrum, by frozen waves, found no imaginary mode at its own wavevectors.", "The remaining notes are on the crystal's structure and ground state.", "The crystal lies 21 meV per atom above another structure of this formula, a measured one (COD 9003758) in space group R-3."]}, "run_times": {"this_property": ["r²SCAN DFPT Γ-point phonons, permittivity and Born charges with their ground state (10 atoms, 108 k-points, further k-points of its own for the field's response): 14 s on 16 vCPUs (AMD EPYC).", "r²SCAN DFPT Raman tensors and χ⁽²⁾ with their ground state (10 atoms, 3×3×3 k-mesh, 4×4×4 k-mesh for the density and further k-points of its own for the field's response): 33 s on 16 vCPUs (AMD EPYC).", "Together these used 13 vCPU-minutes."]}}